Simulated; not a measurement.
{"formula": "YSiBO5", "space_group": "P3_121", "property": "relaxed structure and formation energy", "method": {"name": "r²SCAN", "program": "dft", "known_error": "On oxides and halides in our tests, it missed measured formation enthalpies by 0.07 eV per atom and volumes by 1% on average. Its competing phases and elements may have used any of our builds. Put on one zero, their energies agreed within 0.13 meV per atom in nine of ten, but about one magnetic run in fifty ended in another state."}, "notes": ["A learned potential took the relaxation's first steps, and DFT finished it. No distortion of lower symmetry was looked for, except any that an order of spins or orbitals brings, so the crystal may be unstable against one.", "The hull is built from a list of measured and predicted phases of these elements, in the same method. Most of those were relaxed by a learned potential and then loosely by DFT, which in a few left the potential's cell as it was.", "In our tests the cohesive energies of 22 transition metals missed by 0.4 eV per atom on average, and a compound carries its elements' errors in proportion.", "A label such as O1 counts that element's sites, in the structure's order.", "The gap in r²SCAN is typically 20 to 30% too narrow, by our tests."], "structure": {"cell": {"a": 6.58, "c": 6.678}, "sites": [["Y", "3a", 0.4132, 0, "1/3"], ["Si", "3b", 0.4313, 0, "5/6"], ["B", "3a", 0.8901, 0, "1/3"], ["O", "3b", 0.9547, 0, "5/6"], ["O", "6c", 0.1377, 0.619, 0.3402], ["O", "6c", 0.1616, 0.3567, 0.0312]], "relaxed_in": "r²SCAN", "before_relaxation": {"source": "a guess, made by putting other elements into another crystal's structure, and relaxing or resizing it with learned potentials", "space_group": "P3_121", "cell": {"a": 6.575, "c": 6.677}, "sites": [["Y", "3a", 0.4133, 0, "1/3"], ["Si", "3b", 0.4319, 0, "5/6"], ["B", "3a", 0.8906, 0, "1/3"], ["O", "3b", 0.9538, 0, "5/6"], ["O", "6c", 0.1375, 0.619, 0.3408], ["O", "6c", 0.1617, 0.3567, 0.0313]]}}, "values": {"formation_energy_eV_per_atom": -3.208, "energy_above_hull_meV_per_atom": 35, "cohesive_energy_eV_per_atom": 6.86, "band_gap_eV": 5.63, "gap_is_direct": true, "least_direct_gap_eV": 5.63, "density_g_per_cm3": 4.13, "volume_Å3_per_atom": 10.43, "magnetic_order": "none", "dimensions_of_bonding": 3, "is_polar": false, "nearest_neighbours_Å": {"B–O": 1.44, "Si–O": 1.6, "Y–O": 2.24}, "neighbours": {"Y": "10 O at 2.24 to 2.81 Å", "Si": "4 O (2 at 1.60 and 2 at 1.65 Å) [SiO₄ tetrahedron, angles 100 to 122°]", "B": "4 O (2 at 1.44 and 2 at 1.50 Å)", "O1": "2 B at 1.44 Å (125° apart) and 2 Y at 2.81 Å", "O2": "1 Si at 1.60 Å and 2 Y at 2.24 and 2.49 Å", "O3": "1 B at 1.50 Å, 1 Si at 1.65 Å (B–O–Si 125°) and 2 Y at 2.43 and 2.76 Å"}, "shortest_distances_of_other_pairs_Å": {"Y–B": 3.14, "Y–Si": 3.34}, "lowest_mixture_of_other_formulas": [{"formula": "YBO3", "space_group": "Cmcm", "share_of_atoms": 0.625, "formation_energy_eV_per_atom": -3.377, "structure_is_from": "the Materials Project"}, {"formula": "SiO2", "space_group": "P3_221", "share_of_atoms": 0.375, "formation_energy_eV_per_atom": -3.021, "structure_is_from": "the Materials Project"}], "energy_above_that_mixture_meV_per_atom": 35}, "notes_on_the_results": {"notes": ["Through its 10 O, Y shares edges with 4 Y, 2 Si and 4 B, and corners with 2 Y and 4 Si. Through its 4 O, Si shares edges with 2 Y, and corners with 4 Y and 2 B. Through its 4 O, B shares edges with 4 Y, and corners with 2 Si and 2 B (B–O–B 125°).", "The formation energy is relative to hcp Y (ferromagnetic in r²SCAN, unlike the real metal; the moments lower that metal by about 40 meV per Y atom), diamond Si, α-rhombohedral B and O₂ molecules.", "Another structure of this formula, one built by analogy with a form of NdSiBO₅, in space group P3_1, lies 17 meV per atom below the crystal. That structure has a formation energy of −3.225 eV per atom and 10.5 Å³ per atom, and is listed with 24 atoms in its primitive cell. On its own mesh of k-points, that structure's gap is 6.0 eV in r²SCAN.", "The relaxed crystal is itself among the listed phases, one built by analogy with a form of LaSiBO₅.", "No moments survive from a start with parallel spins.", "The band gap is direct, at Γ."]}, "run_times": {"relaxation_and_ground_state": ["The learned potential PET-MAD, first guess at the structure, which DFT may not use (24 atoms): 15 s on 4 vCPUs (AMD EPYC).", "r²SCAN single point, 2 runs (24 atoms): 23 s (180 k-points) and 25 s (48 k-points, spin-polarised) on 4 vCPUs (AMD EPYC).", "r²SCAN relaxation (24 atoms, 48 k-points, 5 steps): 9 s on 16 vCPUs (AMD EPYC).", "r²SCAN single point with band energies (24 atoms, 48 k-points, bands at 38 k-points): 10 s on 16 vCPUs (AMD EPYC).", "r²SCAN single point with band energies (24 atoms, 48 k-points, bands at 3 k-points): 11 s on 4 vCPUs (AMD EPYC).", "Together these used 10 vCPU-minutes."]}}